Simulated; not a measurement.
{"step": "Rh(Me-amd)(CO)2* → Rh(Me-amd)(CO)* + CO*", "covered_by": "H*, 16 in the cell, or 10.2 a nm²", "abbreviations": {"Me-amd": "N,N'-dimethylacetamidinate, C4H9N2"}, "face": "Rh(111)", "about": "Part of a network of reactions for the thermal atomic layer deposition of Rh on itself. The slab was cut from the crystal at rev-vdW-DF2's lattice (a = 3.811 Å), and is 6.6 Å thick, with its lowest 50% of atoms held. In rev-vdW-DF2's tests of this slab with Cl, CO and an adatom, a finer k-mesh than the energies' moved an energy of adsorption by up to 0.01 eV (0.6%), a wider cell (where the site was the same) by 0.04 eV (2.1%), and more held layers by 0.06 eV (3.0%), where the percentages are of those energies' mean size. The clean slab has no moment in rev-vdW-DF2, but r²SCAN+rVV10 has a magnetic state that is 3 meV an atom lower, which isn't used.", "method": "Plane-wave PAW DFT in our DFT code. rev-vdW-DF2 made the structures and vibrations, from starts that learned potentials proposed, and r²SCAN+rVV10, optB88-vdW and RPBE are single points on those structures. optB88-vdW is close kin to rev-vdW-DF2, so their agreement shows little. RPBE has no dispersion, so it binds large fragments too weakly, to the slab and to each other. A star marks what is adsorbed. Energies are electronic, with no zero-point energy unless they say so. PET-MAD ran with D3 dispersion. The slab is Rh100, with its lowest 50 atoms held, in a cell of 1.57 nm² by 25 Å, with a dipole correction. Its k-mesh is 2×2 shifted for structures and 3×3 for energies, which are extrapolated from a Gaussian smearing of 0.2 eV. Each energy had a search for lower electronic states. rev-vdW-DF2's also tested for a magnet, and the other methods have spin only where it found one. In a bond or a structure the slab's atoms are marked (s) and the layer's (l), and z is from the slab's highest atom under the layer alone. Atoms count as bonded within 1.22 times the sum of their covalent radii plus 0.1 Å, and hollows of different stacking aren't told apart. Wavenumbers are with the slab held still, so by the reduced mass the stretch of a bond to one of its atoms is too low, by up to about half where that atom is much the lighter. The layer is held still too, so the stretch of a heavy atom's bond to one of its light atoms can be several times too low. The layer's copies are spectators, and whatever the equation names is added to them. Every structure has that same count, which stay whole on the slab but are arranged anew, and its energy is taken against the layer alone, as its own search arranged it, which needn't be the lowest way. What is added can squeeze the spectators into the rest of a small cell, which can cost more than on a wide face at this coverage. Only a metal atom that is added, bare or in a complex, may bond to spectators, and not if one of its ligands is their like. Any other bond to one counts as another species, and so as another step. Whether such a layer would form, or last at a process's temperature, isn't tested here. Each reactant and product is at its lowest found, in a cell of its own with the whole layer. But Rh(Me-amd)(CO)2* was sought by landing the free molecule, so a lower form may lie behind a barrier. A path may pass through such a form, and the values still count from the given one.", "the_layer_alone_in_rev-vdW-DF2": {"copies_by_their_bonds": {"H to 3 Rh": 16}}, "search": "The learned potential PET-MAD began 18 scans and 40 guesses with the bonds half made, tried tops in 64 further arrangements of the spectators, and refined the lowest. Another search began from a low pose of Rh(Me-amd)(CO)2* that DFT had relaxed. DFT tried only the lowest few paths, and a lower one may exist. Moves between sites, of the spectators too, are taken to be faster than the step.", "known_errors": ["Against 15 barriers of small molecules on Ru, Rh, Ir and NiAl, derived from measurements (three are those of functionals that match molecular beams, one of them RPBE), the mean absolute error was 0.41 eV (46% of the mean size) in rev-vdW-DF2, 0.50 (55%) in r²SCAN+rVV10, 0.35 (39%) in optB88-vdW and 0.16 (18%) in RPBE. On average rev-vdW-DF2 put the 7 from the gas 0.56 eV (77%) too low, the 5 splittings on the surface 0.29 eV (31%) too low and the 3 recombinations 0.28 eV (22%) too high. In rev-vdW-DF2, 29 differences between them of over 0.2 eV (0.87 on average) were 58% off, and 86% had the right sign. So rev-vdW-DF2 missed our pass mark (0.2 eV and 25%, with differences under 50% off and 85% right in sign). RPBE met it. Trends between faces are barely tested. No measured case had a halogen, a precursor or a large ligand, or was on Mo or a silicide.", "In all 26 whole reactions that were checked against tabulated enthalpies (of metal halides, carbonyls and RuO₄), all four methods put the way from the gaseous precursor to the film too far uphill, by a mean 1.6 to 1.9 eV a molecule (47% to 57% of the mean size). Their spread doesn't show this error, and how it's shared among the steps is unknown.", "That check is of clean faces. Among spectators only two values were checked, water's binding among O on Ru and CO's barrier to burning among O on Rh (with 0.44 of a layer, against the measured 0.5), and the mean absolute error was 0.18 eV (20% of the mean size) in rev-vdW-DF2, 0.33 (37%) in r²SCAN+rVV10, 0.18 (21%) in optB88-vdW and 0.27 (30%) in RPBE. These are too few for a pass.", "A lower arrangement may exist. A fragment that is no step's reactant has seldom had such a start.", "Of 161 random states and tops on covered faces, a search twice as long from another seed found one lower by over 0.1 eV for 29 (18%), by 1.12 eV at most, and only a higher one for 25. It found one for 1 of the 2 that had none.", "In 14 random cases with no spin in the narrower cells, VASP's r²SCAN+rVV10 gave the saddles' heights over their two ends within 0.008 eV of this program's on average (1.0% of their mean size), and 0.04 eV at worst."], "outcome": "The top is a saddle that was converged on DFT's forces, with a negative curvature along its mode. DFT relaxations from its two sides gave the structures before and after it. Those could stop at 0.05 eV/Å, so either may be a shelf and no true minimum.", "top_above_the_reactants_eV": {"covered": {"rev-vdW-DF2": 0.11, "r²SCAN+rVV10": 0.2, "optB88-vdW": 0.08, "RPBE": 0.13, "range": "0.12 eV, 92% of their mean size (0.12 eV without RPBE)"}}, "top_above_the_free_molecule_eV": {"covered": {"rev-vdW-DF2": -3.15, "r²SCAN+rVV10": -3.75, "optB88-vdW": -3.14, "RPBE": -0.48, "range": "3.27 eV, 124% of their mean size (0.61 eV without RPBE)", "signs": "agree"}, "clean": {"rev-vdW-DF2": -3.36, "r²SCAN+rVV10": -3.95, "optB88-vdW": -3.3, "RPBE": -0.58}}, "rise_of_the_top_from_the_clean_face_eV": {"rev-vdW-DF2": 0.22, "r²SCAN+rVV10": 0.21, "optB88-vdW": 0.16, "RPBE": 0.1, "range": "0.12 eV, 70% of their mean size (0.06 eV without RPBE)", "signs": "agree"}, "entrance": "PET-MAD pressed the molecule through the layer onto the slab and lifted it off in several ways, and DFT relaxed only the highest point of the lowest one or two, with the height of its centre held and springs that keep its bonds from stretching far, which can raise it. A point whose layer then moved by over 0.8 Å is passed over, so the easiest way in may be lower. It lay 2.2 Å from the slab, and at -0.90 eV against the free molecule in rev-vdW-DF2. So no clear barrier over the gas was seen, but the potential may hide one further in.", "rates": {"about": "By transition-state theory, at kT/h over the highest in free energy of the top and the two sides, with no tunnelling, diffusion or count of equivalent paths. Where two fragments meet, a constant is per site, and is to be multiplied by both coverages. The adsorbate's atoms vibrate harmonically on a rigid slab, with imaginary modes and those under 50 cm⁻¹ raised to that, which understates the entropy of what is loosely bound. They leave out the layer's own vibrations and the entropy of its arrangements. The products apart have no energy here, so no rise to them is counted.", "°C": [200, 300, 400], "forward": {"rev-vdW-DF2_zero_point_change_to_the_top_eV": -0.02, "rev-vdW-DF2_prefactor_over_the_top_at_300_°C_per_s": "4.4e+12", "log10_rate_constant_per_s": {"rev-vdW-DF2": [11.7, 11.9, 12.0], "r²SCAN+rVV10": [10.8, 11.1, 11.4], "optB88-vdW": [12.0, 12.1, 12.2], "RPBE": [11.5, 11.7, 11.9], "range": [1.2, 1.0, 0.8], "range_without_RPBE": [1.2, 1.0, 0.8]}}, "from_the_gas": {"about": "Of an ideal gas that is trapped at every collision, and then either leaves or takes this step, on 15 sites a nm². It assumes a free way to where the path begins, which may be a ready hole in the layer, so the real chance may be orders of magnitude lower.", "collisions_per_site_and_s_at_10_Pa": [5200.0, 4700.0, 4300.0], "log10_chance_per_collision_if_the_way_in_is_free": {"rev-vdW-DF2": [0.0, 0.0, 0.0], "r²SCAN+rVV10": [0.0, 0.0, 0.0], "optB88-vdW": [0.0, 0.0, 0.0], "RPBE": [-3.1, -3.9, -4.4], "range": [3.1, 3.9, 4.4], "range_without_RPBE": [0.0, 0.0, 0.0]}}}, "in_rev-vdW-DF2": {"apart": {"Rh(Me-amd)(CO)2*": "Rh to 3 Rh; N to 1 Rh; C to 3 Rh; C to 1 Rh"}, "along_the_path": {"before": {"eV_against_the_top_on_the_structures_mesh": -0.03, "parting_Rh1–O18_Å": 2.16, "bonded": "Rh to 3 Rh; N to 1 Rh; C to 3 Rh; C to 1 Rh"}, "top": {"eV_against_the_top_on_the_structures_mesh": 0.0, "parting_Rh1–O18_Å": 2.29, "bonded": "Rh to 3 Rh; N to 1 Rh; C to 3 Rh; C to 1 Rh"}, "after": {"eV_against_the_top_on_the_structures_mesh": -0.2, "parting_Rh1–O18_Å": 2.97, "bonded": "Rh to 4 Rh; N to 1 Rh; C to 3 Rh; C to 1 Rh"}}, "at_the_top": {"bonds_to_the_slab_Å": {"Rh1–Rh(s)": [2.58, 2.67, 2.79], "N6–Rh(s)": [2.16], "C17–Rh(s)": [2.01, 2.04, 2.07], "C19–Rh(s)": [2.04]}, "own_bonds_Å": {"Rh1–N6": 2.16, "C2–N6": 1.47, "N6–C7": 1.41, "C7–C8": 1.49, "Rh1–N12": 2.04, "C7–N12": 1.31, "N12–C13": 1.45, "Rh1–O18": 2.29, "C17–O18": 1.23, "Rh1–C19": 1.98, "C19–O20": 1.18}, "bader_charge_e": -0.23, "bader_charges_e": {"Rh1": 0.62, "C2": 0.31, "N6": -0.97, "C7": 0.95, "C8": 0.01, "N12": -1.11, "C13": 0.34, "C17": 0.6, "O18": -1.07, "C19": 0.83, "O20": -1.09}, "work_function_eV": {"the_layer_alone": 5.46, "with_it": 4.63}, "wavenumbers_cm-1": "111i 56 69 75 79 99 110 129 143 168 183 192 216 222 230 234 253 304 316 357 361 381 386 420 454 477 515 536 589 772 907 990 1017 1075 1079 1101 1124 1140 1257 1347 1379 1385 1402 1406 1411 1420 1421 1434 1481 1573 1805 2901 2919 2936 2967 2983 2989 2998 3004 3039", "to_the_nearest_spectators_Å": ["C19–H(l) 2.36", "H4–H(l) 2.56", "H3–H(l) 2.64"], "structure_Å": "Rh1 0.00 0.00 2.12; C2 -2.02 2.34 2.95; H3 -3.04 2.74 2.87; H4 -1.33 3.08 2.53; H5 -1.76 2.20 4.02; N6 -1.86 1.08 2.21; C7 -2.47 -0.04 2.81; C8 -3.81 0.01 3.46; H9 -3.70 0.33 4.51; H10 -4.46 0.72 2.94; H11 -4.29 -0.98 3.46; N12 -1.63 -1.03 2.79; C13 -1.85 -2.37 3.29; H14 -1.28 -3.09 2.67; H15 -2.91 -2.65 3.25; H16 -1.49 -2.44 4.33; C17 1.78 1.94 1.30; O18 1.50 1.69 2.48; C19 1.41 -1.38 2.30; O20 1.82 -2.06 3.17; Rh(s) -0.86 -1.18 -0.11; Rh(s) 1.76 -1.18 0.31; Rh(s) 0.48 1.18 -0.12; Rh(s) -2.19 1.18 0.08; Rh(s) 3.18 1.18 0.02; Rh(s) 1.84 3.49 0.03; H(l) 3.28 -1.95 0.98; H(l) -0.85 5.04 0.95; H(l) -4.86 2.71 0.95"}}, "notes_on_the_results": {"doubts": ["Rh(Me-amd)(CO)2* has a ligand that touches its Rh only by another atom than the usual C, which is 2.59 Å away.", "Rh(Me-amd)(CO)2* on the clean face has a ligand that touches its Rh only by another atom than the usual C, which is 2.60 Å away."]}, "run_times": ["a search for a fragment's layers with the learned potential PET-MAD (137 atoms): 1,607 s on 16 vCPUs (AMD EPYC).", "anneals by molecular dynamics, and relaxations with a learned potential, and not DFT (116 atoms): 69 s on one shared H100.", "relaxations with a learned potential, and not DFT (116 atoms): 1 s on one shared H100.", "rev-vdW-DF2 relaxation of a slab in our DFT code, 4 runs (116 atoms): 57 to 90 s each on 16 vCPUs (AMD EPYC).", "rev-vdW-DF2 single point on a slab in our DFT code, with a search for lower electronic states, 4 runs (116 to 136 atoms): 55 to 2,666 s each on 16 vCPUs (AMD EPYC, Intel Xeon).", "a search for a fragment's poses with the learned potential PET-MAD (120 atoms): 2,304 s on 16 vCPUs (AMD EPYC).", "a search for a step's saddles with the learned potential PET-MAD, 3 runs (120 to 136 atoms): 1,430 to 1,811 s each on 16 vCPUs (AMD EPYC, Intel Xeon).", "a search for a fragment's poses among spectators with the learned potential PET-MAD (136 atoms): 1,245 s on 16 vCPUs (AMD EPYC).", "rev-vdW-DF2 search for a saddle and its ends in our DFT code, with the learned potential PET-MAD choosing the steps, 2 runs (136 atoms): 2,305 to 2,355 s each on 16 vCPUs (AMD EPYC).", "r²SCAN+rVV10 single point on a slab in our DFT code, with a search for lower electronic states, 2 runs (116 to 136 atoms): 367 to 1,222 s each on 16 vCPUs (AMD EPYC, Intel Xeon).", "optB88-vdW single point on a slab in our DFT code, with a search for lower electronic states, 2 runs (116 to 136 atoms): 78 to 128 s each on 16 vCPUs (AMD EPYC).", "RPBE single point on a slab in our DFT code, with a search for lower electronic states, 2 runs (116 to 136 atoms): 70 to 169 s each on 16 vCPUs (AMD EPYC, Intel Xeon).", "rev-vdW-DF2 force constants of an adsorbate by finite differences in our DFT code, 4 runs (136 atoms): 1,159 to 2,457 s each on 16 vCPUs (AMD EPYC, Intel Xeon)."]}